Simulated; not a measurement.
{"formula": "V(C4O4)F·2H2O", "space_group": "P2_1/c", "property": "electronic permittivity and Born charges", "method": {"name": "HSE06 perturbation theory, with the ions held, on the structure from r²SCAN+U+rVV10 (U = 1 eV on V), in its magnetic order", "program": "dft", "known_error": "In our tests of HSE06 on 15 magnetic insulators, beside four in which it gave no value or didn't finish, the electronic permittivity was typically 6% from the measured one, and no crystal's mean error was much over 10%, except in two compounds of Eu, whose values were 20 and 51% too high, but no tested crystal was molecular or hydrogen-bonded or was made of layers or chains."}, "notes": ["The indices and the reflectance, at normal incidence, hold well below the gap and above the vibrations, and the polarisability is by Clausius and Mossotti's relation. A single permittivity is a mean over directions, and the single index and the reflectance follow from the mean electronic permittivity. The principal indices are listed lowest first, and the birefringence is their spread.", "Tensors have x along a and y in the plane of a and b, and a Born tensor is that of the atom at its site's listed position, with a row for each direction of the field. An element's sites are numbered in the structure's order.", "The structure's stability wasn't tested in HSE06.", "The remaining notes are on the crystal's structure and ground state.", "In our tests on oxides, the gap in r²SCAN with a U missed measured ones by 0.5 eV on average, and was about as often too wide as too narrow.", "r²SCAN+U+rVV10 can choose the wrong magnetic order, or give one to a crystal that really has none."], "values": {"electronic_permittivity": 2.97, "refractive_index": 1.72, "principal_refractive_indices": [1.499, 1.718, 1.926], "birefringence": 0.427, "reflectance_below_the_gap": 0.071, "electronic_polarisability_Å3_per_formula_unit": 15.1, "electronic_permittivity_tensor": [[2.45, 0, 0.5], [0, 2.95, 0], [0.5, 0, 3.51]], "born_charges_e": [{"site": "V", "mean": 3.82, "tensor": [[3.64, 0.63, 0.6], [-0.02, 3.25, -0.51], [0.13, 0.25, 4.58]]}, {"site": "H1", "mean": 0.85, "tensor": [[0.76, 0.45, 0.39], [0.77, 1.23, 0.89], [0.2, 0.31, 0.56]]}, {"site": "H2", "mean": 0.67, "tensor": [[0.61, 0, 0.3], [-0.04, 0.3, -0.22], [0.48, -0.05, 1.1]]}, {"site": "C1", "mean": 1.09, "tensor": [[0.89, -0.35, 1.27], [-0.23, -0.33, -1.13], [1.68, -1.56, 2.71]]}, {"site": "C2", "mean": 0.82, "tensor": [[0.06, -0.3, -0.62], [-0.49, 2.64, 1.38], [-0.77, 1.47, -0.24]]}, {"site": "O1", "mean": -1.38, "tensor": [[-0.99, 0.33, -0.32], [0.36, -1.84, 0.3], [-0.31, -0.17, -1.29]]}, {"site": "O2", "mean": -1.78, "tensor": [[-1.03, 0.2, -1.1], [0.3, -0.72, 0.45], [-1.25, 0.4, -3.59]]}, {"site": "O3", "mean": -1.52, "tensor": [[-0.8, 0.43, -0.17], [0.71, -2.61, -0.5], [-0.09, -0.77, -1.16]]}, {"site": "F", "mean": -1.32, "tensor": [[-2.63, -0.08, -0.08], [0.01, -0.57, 0.07], [-0.01, 0.04, -0.76]]}]}, "structure": {"cell": {"a": 3.851, "b": 10.962, "c": 7.758, "beta": 103.7}, "sites": [["V", "2a", 0, 0, 0], ["H", "4e", 0.1341, 0.2326, 0.9864], ["H", "4e", 0.2139, 0.7016, 0.6849], ["C", "4e", 0.3269, 0.028, 0.3845], ["C", "4e", 0.4718, 0.0842, 0.5573], ["O", "4e", 0.0338, 0.6704, 0.5822], ["O", "4e", 0.1121, 0.067, 0.248], ["O", "4e", 0.434, 0.1862, 0.6223], ["F", "2b", 0.5, 0, 0]], "relaxed_in": "r²SCAN+U+rVV10 (U = 1 eV on V)", "starting_structure": "a measured one from the Crystallography Open Database"}, "ground_state": {"method": "r²SCAN+U+rVV10", "program": "dft", "energy_above_hull_meV_per_atom": 180, "magnetic_order": "antiferromagnetic"}, "notes_on_the_results": {"notes": ["Light that passes straight through the layers has indices of 1.499 and 1.926, which differ by 0.427."]}, "run_times": {"this_property": ["HSE06 single point (64 atoms, 8 k-points, spin-polarised): 21 min on 16 vCPUs (Intel Xeon).", "HSE06 DFPT permittivity and Born charges with their ground state (64 atoms, 8 k-points, further k-points of its own for the field's response, spin-polarised): 11 min on 32 vCPUs (Intel Xeon).", "Together these used 12 vCPU-hours."]}}